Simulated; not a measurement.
{"formula": "Au3Al", "space_group": "Pmmn", "property": "band gap", "method": {"name": "HSE06, without phonons or spin–orbit coupling", "program": "dft", "known_error": "In our tests HSE06 closed several narrow gaps, of up to 0.3 eV, and an optical one of 0.75 eV. A zero can also be false where the real crystal has a lower symmetry."}, "caution": "The crystal's structure or ground state is in some doubt; see the notes after the results.", "structure": {"origin_choice": 2, "cell": {"a": 4.518, "b": 5.758, "c": 5.16}, "sites": [["Au", "2a", 0.25, 0.25, 0.1315], ["Au", "4e", 0.25, 0.0011, 0.6639], ["Al", "2b", 0.25, 0.75, 0.1904]], "relaxed_in": "r²SCAN", "starting_structure": "a calculated one from the Alexandria database"}, "values": {"band_gap_eV": 0.0, "band_gap_with_spin_orbit_eV": null}, "ground_state": {"method": "r²SCAN", "program": "dft", "energy_above_hull_meV_per_atom": 42, "band_gap_eV": 0.0, "band_gap_with_spin_orbit_eV": 0.0, "magnetic_order": "none"}, "notes_on_the_results": {"notes": ["HSE06 with spin–orbit coupling wasn't run, since so plain a metal would have no gap with it either.", "The remaining notes are on the crystal's structure and ground state.", "Another structure of this formula, one built by analogy with a form of Ag₃Al, in space group R3, lies 13 meV per atom below the crystal."]}, "run_times": {"this_property": ["HSE06 single point with band energies (8 atoms, 108 k-points, bands at 7 k-points): 29 s on 16 vCPUs (Intel Xeon)."]}}